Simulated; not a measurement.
{"formula": "BaSrSnGe", "space_group": "Amm2", "property": "Bader charges", "method": {"name": "r²SCAN, with Bader's analysis of the density", "program": "our DFT code", "known_error": "In our tests on over 100 crystals, our DFT code's and VASP's mean charges of an element differed by 0.01 e in the median, and by about 0.3 e at most, in perchlorates, where our DFT code's match a calculation with all the electrons."}, "notes": ["A Bader charge is not an oxidation state: in a salt it's usually smaller, and in an alloy it also counts how the atoms share the space.", "Our own script averages the atoms' charges, and gives any maximum of the density on a bond between two like atoms of a non-metal or metalloid to those atoms.", "Electrons between the atoms, as in an electride, count as an atom's unless the density has a maximum there.", "The values leave out spin–orbit coupling."], "values": {"mean_charges_e": {"Ba": 1.15, "Sr": 1.33, "Sn": -1.17, "Ge": -1.31}, "mean_basin_volumes_Å3": {"Ba": 31.2, "Sr": 23.2, "Sn": 44.0, "Ge": 38.9}}, "structure": {"cell": {"a": 4.424, "b": 5.095, "c": 12.191}, "sites": [["Ba", "2a", 0, 0, 0], ["Sr", "2b", 0.5, 0, 0.2706], ["Sn", "2a", 0, 0, 0.7088], ["Ge", "2b", 0.5, 0, 0.5667]], "relaxed_in": "r²SCAN", "starting_structure": "a calculated one from the Alexandria database"}, "ground_state": {"method": "r²SCAN", "program": "our DFT code", "energy_above_hull_meV_per_atom": 36, "magnetic_order": "none"}, "run_times": {"this_property": ["Our DFT code, r²SCAN single point with Bader charges (4 atoms, 1,600 k-points): 35 s on 4 vCPUs (AMD EPYC)."]}}